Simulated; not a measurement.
{"formula": "CaYAuSn", "space_group": "F-43m", "property": "plasma frequency and Fermi velocity", "method": {"name": "r²SCAN", "program": "The DFT code and BoltzTraP2 26.3.1", "known_error": "In our tests on 28 metals, its plasma frequencies missed the measured ones by 13% in the median and were mostly too high, most of all in the magnets Fe and FeSn, at 1.7 and 2.6 times the measured."}, "notes": ["BoltzTraP2 interpolated the bands from 455 irreducible k-points. The sums over the Fermi surface are at 300 K, without spin–orbit coupling. The plasma frequency is Drude's, unscreened. All electrons are taken to have one mean free path λ, which isn't calculated. Correlations that make electrons heavier are left out."], "structure": {"cell": {"a": 7.405}, "sites": [["Ca", "4a", 0, 0, 0], ["Y", "4b", 0.5, 0.5, 0.5], ["Au", "4c", 0.25, 0.25, 0.25], ["Sn", "4d", 0.75, 0.75, 0.75]], "relaxed_in": "r²SCAN", "starting_structure": "a calculated one from the Alexandria database"}, "values": {"plasma_frequency_eV": 3.37, "rms_fermi_velocity_1e5_m_per_s": 5.99, "resistivity_times_mean_free_path_1e-16_ohm_m2": 28.5}, "ground_state": {"method": "r²SCAN", "program": "dft", "energy_above_hull_meV_per_atom": 69, "magnetic_order": "none"}, "notes_on_the_results": {"notes": ["On their own k-mesh, these sums have 0.31 states per eV and atom at the Fermi level."]}, "run_times": {"this_property": ["r²SCAN single point with band energies, 7 runs (4 atoms, 432 k-points): from 10 s (bands at 73 k-points) to 29 s (bands at 320 k-points) on 4 vCPUs (AMD EPYC), summing to 2.4 min.", "BoltzTraP2, band interpolation and Boltzmann transport, 4 runs (4 atoms, 3 bands): from 9 s (35 irreducible k-points) to 12 s (455 irreducible k-points) on 4 vCPUs, summing to 39 s.", "Together these used 12 vCPU-minutes."]}}